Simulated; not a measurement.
{"formula": "Co2(SeO3)F2", "space_group": "Pnma", "property": "surface energy and band edges", "of": {"face": "(0 0 1)", "termination": "Se, with 2 O (out of O2F2) at 0.39 Å, 2 F (out of O2F2) at 1.18 Å, O at 1.34 Å and 4 Co at 2.12 Å beneath it as cut"}, "method": {"name": "r²SCAN+U (U = 2.3 eV on Co) on a slab, with HSE06 for the band edges that are marked so", "program": "dft", "known_error": "Magnets with a gap are untested, and on ten faces of other crystals ionisation energies were on average 0.8 eV too low in r²SCAN and 0.4 eV off in HSE06, and up to 1.7 and 1.1 too low. No slab in those tests had a U."}, "notes": ["The slab was started in the crystal's magnetic order, and no other was tried at the face.", "The band edges are the crystal's own, and leave out the face's states in the gap.", "The moments are sizes, for each element's outermost atoms, however deep those lie. Each is within a sphere whose radius is about 0.4 of its atom's shortest bond, so a change in that bond at the face changes the value by that alone.", "The cut isn't flat, but goes round some atoms.", "The cut breaks 5.5 Co–F (2.12 Å) and 5.5 Co–O (2.10 Å) bonds per nm², for the two new faces together.", "In the slab's middle, the orbitals that have a U started from the crystal's own filling. Near its faces they went on from a thinner slab's, which had started from that too. The free atoms were slightly shaken. The outer ions' other fillings weren't searched, and one may lie lower.", "The slab is bare and stoichiometric. A learned potential (PET-OMat) chose its cut and starting positions, from which r²SCAN+U relaxed it, with its middle held. A reconstruction may have been missed.", "The remaining notes are on the crystal's structure and ground state.", "In our tests on oxides, the gap in r²SCAN with a U missed measured ones by 0.5 eV on average, and was about as often too wide as too narrow.", "r²SCAN+U can choose the wrong magnetic order, or give one to a crystal that really has none."], "caution": "Some of these results are doubtful; see the notes after them.", "structure": {"cell": {"a": 7.299, "b": 10, "c": 5.337}, "sites": [["Co", "8d", 0.0927, 0.0651, 0.2469], ["Se", "4c", 0.3162, 0.25, 0.6476], ["O", "4c", 0.164, 0.25, 0.3964], ["O", "8d", 0.0423, 0.6204, 0.0742], ["F", "8d", 0.1584, 0.5456, 0.5739]], "relaxed_in": "r²SCAN+U (U = 2.3 eV on Co)", "starting_structure": "a measured one from the Crystallography Open Database", "slab": {"atoms": 96, "thickness_A": 16.0, "surface_cell": {"a": 7.3, "b": 10.0, "gamma": 90.0}}}, "values": {"surface_energy_J_per_m2": 0.53, "ionisation_energy_eV": 6.78, "electron_affinity_eV": 3.07, "ionisation_energy_hse06_eV": 7.26, "electron_affinity_hse06_eV": 2.41, "gap_at_face_eV": 3.6, "filled_surface_states_above_valence_top_eV": 0.12, "tensile_surface_stress_averaged_over_directions_N_per_m": 0.6, "outer_atoms_move_out_from_slab_middle_A": {"Se": -0.16}, "moment_within_spheres_of_topmost_atoms_μB": {"Co": 2.56}, "their_moment_within_spheres_in_the_crystal_μB": {"Co": 2.63}}, "ground_state": {"method": "r²SCAN+U", "program": "dft", "energy_above_hull_meV_per_atom": 0, "magnetic_order": "antiferromagnetic"}, "notes_on_the_results": {"notes": ["In HSE06 the crystal and the slab may have their open shells in different states, so its band edges are less sure."]}, "run_times": {"this_property": ["The learned potential PET-OMat, first guess at the structure, which DFT may not use (32 atoms): 11 s on 4 vCPUs (AMD EPYC).", "The learned potential PET-OMat, screening and relaxations of candidate slabs, 4 runs: from 98 s (at most 96 atoms, 1 face) to 11 min (at most 195 atoms, 4 faces) on 16 vCPUs (AMD EPYC), summing to 20 min.", "r²SCAN+U relaxation in a fixed cell, 9 runs (spin-polarised): from 61 s (32 atoms, 30 k-points, 5 steps) to 14 min (160 atoms, 6 k-points, cell with vacuum, 6 steps) on 16 vCPUs (AMD EPYC), summing to 38 min.", "r²SCAN+U single point, 11 runs (spin-polarised): from 28 s (32 atoms, 36 k-points) to 5.2 min (160 atoms, 6 k-points, cell with vacuum) on 16 vCPUs (AMD EPYC), summing to 18 min.", "r²SCAN+U single point (32 atoms, 30 k-points, spin-polarised): 66 s on 4 vCPUs (AMD EPYC).", "r²SCAN+U single point with band energies, 3 runs (spin-polarised, cell with vacuum): from 5.5 min (96 atoms, 6 k-points, bands at 17 k-points) to 12 min (160 atoms, 6 k-points, bands at 17 k-points) on 16 vCPUs (AMD EPYC), summing to 24 min.", "r²SCAN+U single point with band energies, 2 runs (32 atoms, bands at 1 k-point, spin-polarised): 53 s (18 k-points) and 55 s (16 k-points) on 4 vCPUs (AMD EPYC).", "HSE06 single point with band energies (32 atoms, 18 k-points, bands at 2 k-points, spin-polarised): 2.4 min on 16 vCPUs (AMD EPYC).", "HSE06 single point, unfinished (96 atoms, 4 k-points, spin-polarised, cell with vacuum): 5.0 h on 32 vCPUs (AMD EPYC).", "HSE06 single point, unfinished (64 atoms, 6 k-points, spin-polarised, cell with vacuum): 15 h on 16 vCPUs (AMD EPYC).", "HSE06 single point (64 atoms, 4 k-points, spin-polarised, cell with vacuum): 2.2 h on 32 vCPUs (AMD EPYC).", "Together these used 496 vCPU-hours.", "These runs were for 3 cuts of its faces together."]}}